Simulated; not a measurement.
{"case": "As in place of Si at the interface of TiSi(010) on Si(110)", "method": "The results below are calculated by density functional theory, and not measured. Each follows the name of its functional. The learned potential PET-MAD relaxed 292 starting structures. From its lowest and displacements of the best, r²SCAN in our DFT code (PAW, 500 eV, Gaussian smearing of 0.1 eV) relaxed 24 to 0.02 eV/Å on a shifted 3×3 k-mesh, and gave the listed sites' values on 6×5. The slab has a dipole correction. Its two ends are held, at the distance that PET-MAD's relaxation or else the clean cell gave, unless r²SCAN's stress across it was over 0.3 GPa and so reset that. HSE06, also in our DFT code, ran on the whole cell at r²SCAN's structures. Its value is its difference from r²SCAN on 4×3, added to r²SCAN's. Taking that on 3×3 instead moves the energies and shifts that are given by up to 0.01 eV. For 4 of HSE06's sites our DFT code warned that a state with a gap or unpaired electrons might lie lower, which wasn't pursued. Band edges are the bulk crystal's in the same functional, placed in the cell by the potential at its atoms. For the lower density, only each region's lowest site, and any undistorted rival of a distorted one, were relaxed again by r²SCAN in a wider cell, with spin where they had it and values on 3×3. The meshes leave a change of under about 0.03 eV between the densities unresolved. A site has spin only where a moment is given. Nothing has spin–orbit coupling.", "check_against_measurements": "This method failed its check against measurements: r²SCAN missed 14 segregation and partition energies at silicides and germanides by 0.46 eV (root mean square), against 0.28 eV for guessing zero, though nearly all of those rest on one study each and about half weren't at equilibrium. Its shifts at the lowest site missed 22 measured changes in the effective barrier, mostly at unknown densities of dopant, by 0.26 eV, against 0.29 eV for guessing no change, and had the right sign for only 11 of the 15 that were 0.1 eV or more. No measurement tested the segregation energy from the semiconductor's interior, which site is lowest, the barriers themselves, or any value in HSE06 or at the lower density.", "numerical_checks": "In 24 cases at contacts, r²SCAN single points in VASP came within 0.08 eV of our DFT code's for one segregation energy each and any shift, and a finer k-mesh moved those by up to 0.04 eV. A longer search found no lower site for that energy but for a form of Se in Si that only a dense sheet can take. A slab thinner by a fifth moved four dopants' energies at one contact by up to 0.07 eV from the semiconductor's interior and 0.13 eV from the metal's.", "limits": "This is one ordered interface at 0 K, with one dopant atom in each cell. It has no steps, dislocations, vacancies, clusters or second phases, which can dominate a real sample, and nothing tests whether so much of the dopant would dissolve.", "interface": "Calculated figures here are r²SCAN's, unless another method is named. TiSi (FeB type, space group Pnma, with a = 6.51, b = 3.63 and c = 4.99 Å before straining) is laid with its (010) face on Si(110), and its [1 0 −1] direction along the semiconductor's [0 0 1]. The semiconductor has r²SCAN's own lattice, and the contact is strained to fit it, by −0.2% along that direction and −2.8% across it, with a shear strain of 3.8%. That leaves it under a mean compression of 5.2 GPa, which a relaxed film lacks. That stress raises a dopant's energy inside the contact by about 0.16 eV for each 5 Å³ that it adds, and does the opposite for one that shrinks the crystal. This orientation was picked because it fits a small cell, and needn't be the one in which a real film grows. The Si ends in a plane of 6 Si. The next plane has 2 Si, and the one over it 4 Ti and 4 Si. At the interface, 2 Si lie off the contact's own sites, and are counted with it. The bonds from the semiconductor to the contact, up to 1.2 times the sum of the covalent radii, are 7 Si–Ti of 2.59 to 3.10 Å and 6 Si–Si of 2.33 to 2.62 Å. The slab has 29 Å of the semiconductor under 16 Å of the contact. The contact's far face is held on the strained crystal's sites, and is bare. The clean slab is calculated without spin, though r²SCAN would give that face moments of up to 0.3 μB an atom. Hydrogen closes every bond of the semiconductor's far face. The learned potential PET-MAD searched over where each crystal ends and how the two lie, with single atoms of Ti and Si added or removed, and r²SCAN relaxed 10 of its lowest structures. The lowest of those was taken. Short anneals with that potential then found no lower arrangement of the same atoms. The search may have missed a lower structure, and kept only abrupt ones, so any mixing or further reaction of the two crystals is left out. The structure wasn't compared with a measured one.", "definitions": "The segregation energy is that of the cell with As on the lowest site found at the interface, less that with it on the lowest found in one side's interior, both in place of Si. It is negative where the dopant prefers the interface, which reaches from about 4.8 Å under the boundary to 4.4 Å over it. The boundary is the height at which Si, below, meets TiSi. The energies in sites count from that lowest site at the interface. Every cell is neutral and has one dopant, so in an interior too the dopants form a sheet. Its carriers can pass to the other side, 1 to 2 nm away, so that reference isn't a bulk crystal's at a set Fermi level. The shift is the doped cell's barrier for electrons less the clean cell's, from the electrostatic potential at the deep atoms of each side, so that it includes any band bending in the first 1 to 2 nm. The barrier for holes changes by as much the other way. A barrier lies between the Fermi level and a band edge of bulk Si, and is negative where the Fermi level is in that band. As was also tried in place of Ti or as an interstitial, with DFT only where the potential put that near the lowest. Sites that replace different atoms are compared at the chemical potentials that the crystals Si and TiSi set.", "warnings": ["Some of these results are doubtful; see the notes after them."], "dopant_density_in_1e14_per_cm2": 1.59, "segregation_energy_eV": {"from the interior of Si": {"r2SCAN": -1.03, "HSE06": -1.21}, "from the interior of TiSi": {"r2SCAN": -0.75, "HSE06": -0.88}}, "electron_barrier_shift_eV": {"r2SCAN": 0.02, "HSE06": 0.04}, "lowest_site_at_the_interface": {"relaxed_in": "r2SCAN", "place": "the first atomic layer of Si", "sort": "in place of Si", "height_over_the_boundary_A": -0.5, "neighbours": "2 Si at 2.39 to 2.47 Å and 2 Ti at 2.75 to 2.81 Å", "replaces_atom": 85, "largest_move_of_another_atom_A": 1.0}, "partition_energy_eV": {"inside TiSi less inside Si": {"r2SCAN": -0.28, "HSE06": -0.33}}, "barriers_eV": {"r2SCAN": {"clean": {"for electrons": 0.29, "for holes": 0.49}, "doped": {"for electrons": 0.31, "for holes": 0.47}}, "HSE06": {"clean": {"for electrons": 0.42, "for holes": 0.73}, "doped": {"for electrons": 0.46, "for holes": 0.69}}}, "at_a_lower_density_in_r2SCAN": {"dopant_density_in_1e14_per_cm2": 0.8, "segregation_energy_eV": {"from the interior of Si": -1.03, "from the interior of TiSi": -0.75}, "electron_barrier_shift_eV": 0.03, "neighbours_at_the_interface": "2 Si at 2.38 to 2.49 Å and 2 Ti at 2.71 to 2.85 Å"}, "sites": [{"relaxed_in": "r2SCAN", "place": "the interior of Si", "sort": "in place of Si", "height_over_the_boundary_A": -16.1, "neighbours": "4 Si at 2.43 Å", "replaces_atom": 57, "counts_as_the_interface": false, "energy_eV": {"r2SCAN": 1.03, "HSE06": 1.21}, "raises_the_upper_ends_levels_against_the_lowers_by_eV": {"r2SCAN": 0.36}}, {"relaxed_in": "r2SCAN", "place": "the fifth atomic layer of Si", "sort": "in place of Si", "height_over_the_boundary_A": -8.4, "neighbours": "4 Si at 2.41 to 2.43 Å", "replaces_atom": 65, "counts_as_the_interface": false, "energy_eV": {"r2SCAN": 0.96}, "raises_the_upper_ends_levels_against_the_lowers_by_eV": {"r2SCAN": 0.28}}, {"relaxed_in": "r2SCAN", "place": "the third atomic layer of Si", "sort": "in place of Si", "height_over_the_boundary_A": -4.6, "neighbours": "4 Si at 2.40 to 2.43 Å", "replaces_atom": 89, "counts_as_the_interface": true, "energy_eV": {"r2SCAN": 0.83, "HSE06": 0.94}, "electron_barrier_shift_eV": {"r2SCAN": -0.28, "HSE06": -0.4}}, {"relaxed_in": "r2SCAN", "place": "the second atomic layer of Si", "sort": "in place of Si", "height_over_the_boundary_A": -2.5, "neighbours": "4 Si at 2.42 to 2.51 Å", "replaces_atom": 84, "largest_move_of_another_atom_A": 1.0, "counts_as_the_interface": true, "energy_eV": {"r2SCAN": 0.49}, "electron_barrier_shift_eV": {"r2SCAN": -0.22}}, {"relaxed_in": "r2SCAN", "place": "the first atomic layer of Si", "sort": "in place of Si", "height_over_the_boundary_A": -0.8, "neighbours": "3 Si at 2.37 to 2.47 Å and 1 Ti at 2.76 Å", "replaces_atom": 94, "counts_as_the_interface": true, "energy_eV": {"r2SCAN": 0.24}, "electron_barrier_shift_eV": {"r2SCAN": -0.15}}, {"relaxed_in": "r2SCAN", "place": "the first atomic layer of Si", "sort": "in place of Si", "height_over_the_boundary_A": -0.7, "neighbours": "4 Si at 2.37 to 3.02 Å and 2 Ti at 2.84 to 3.26 Å", "replaces_atom": 85, "counts_as_the_interface": true, "energy_eV": {"r2SCAN": 0.18}, "electron_barrier_shift_eV": {"r2SCAN": -0.14}}, {"relaxed_in": "r2SCAN", "place": "the first atomic layer of Si", "sort": "in place of Si", "height_over_the_boundary_A": -0.5, "neighbours": "2 Si at 2.39 to 2.47 Å and 2 Ti at 2.75 to 2.81 Å", "replaces_atom": 85, "largest_move_of_another_atom_A": 1.0, "counts_as_the_interface": true, "energy_eV": {"r2SCAN": 0.0, "HSE06": 0.0}, "electron_barrier_shift_eV": {"r2SCAN": 0.02, "HSE06": 0.04}}, {"relaxed_in": "r2SCAN", "place": "the interior of TiSi", "sort": "in place of Si", "height_over_the_boundary_A": 7.1, "neighbours": "2 Si at 2.48 to 2.49 Å and 7 Ti at 2.48 to 2.72 Å", "replaces_atom": 134, "counts_as_the_interface": false, "energy_eV": {"r2SCAN": 0.75, "HSE06": 0.88}}], "change_in_an_electrons_potential_energy": {"about": "In r²SCAN, with the dopant on that lowest site: the median over the other atoms in slices of 4 Å, against the deep atoms of Si.", "height_over_the_boundary_A": [-30, -27, -23, -18, -13, -9, -6, -2, 2, 6, 10, 14, 16], "eV": [0.0, 0.0, 0.0, 0.0, 0.0, 0.0, 0.01, 0.0, -0.01, -0.02, -0.02, -0.02, -0.03]}, "structures": {"about": "Cartesian positions in Å, both relaxed in r²SCAN. The doped one has the lowest site at the interface, and began from PET-MAD's relaxed structure. Atoms count from 1.", "cell": [[3.8496, 5.4442, 0.0], [-7.6993, 5.4442, 0.0], [0.0, 0.0, 60.0668]], "boundary_z": 37.27, "held_atoms": [1, 2, 3, 4, 13, 14, 15, 16, 25, 26, 27, 28, 37, 38, 39, 40, 41, 42, 149, 150, 151, 152, 153, 154, 155, 156, 169, 170, 171, 172, 173, 174, 175, 176], "clean": ["Si -3.870 5.435 7.718", "Si -1.946 6.774 7.718", "Si -1.946 8.147 9.627", "Si -3.870 4.062 9.627", "Si -3.870 5.424 11.549", "Si -1.945 6.785 11.549", "Si -1.944 8.146 13.472", "Si -3.869 4.063 13.472", "Si -3.868 5.424 15.397", "Si -1.943 6.785 15.397", "Si -1.943 8.146 17.322", "Si -3.867 4.063 17.322", "Si 3.829 5.435 7.717", "Si -5.795 6.774 7.717", "Si 1.904 2.703 9.626", "Si -3.870 9.506 9.626", "Si 3.830 5.424 11.548", "Si -5.794 6.785 11.548", "Si 1.905 2.702 13.471", "Si -3.869 9.507 13.471", "Si 3.831 5.424 15.395", "Si -5.793 6.785 15.395", "Si 1.907 2.702 17.319", "Si -3.867 9.507 17.320", "Si -0.021 5.435 7.717", "Si 1.904 6.774 7.717", "Si -1.946 2.703 9.626", "Si -0.021 4.062 9.626", "Si -0.020 5.424 11.549", "Si 1.905 6.785 11.548", "Si -1.944 2.702 13.472", "Si -0.019 4.063 13.472", "Si -0.019 5.424 15.397", "Si 1.906 6.785 15.396", "Si -1.943 2.702 17.321", "Si -0.018 4.063 17.322", "H -3.870 4.567 6.501", "H -1.946 7.642 6.501", "H -3.870 10.011 6.500", "H -5.794 7.641 6.500", "H -0.020 4.567 6.501", "H -1.945 2.198 6.501", "Si -3.867 5.424 19.248", "Si -1.942 6.785 19.248", "Si -1.942 8.145 21.174", "Si -3.866 4.063 21.173", "Si -3.866 5.423 23.099", "Si -1.941 6.785 23.100", "Si -1.941 8.144 25.027", "Si -3.866 4.062 25.026", "Si -3.866 5.420 26.955", "Si -1.942 6.783 26.956", "Si -1.943 8.137 28.888", "Si -3.867 4.055 28.883", "Si 3.833 5.424 19.244", "Si -5.791 6.786 19.243", "Si 1.909 2.703 21.166", "Si -3.866 9.508 21.168", "Si 3.835 5.425 23.091", "Si -5.789 6.786 23.088", "Si 1.911 2.705 25.009", "Si -3.863 9.509 25.014", "Si 3.839 5.428 26.936", "Si -5.786 6.789 26.928", "Si 1.916 2.714 28.841", "Si -3.856 9.514 28.859", "Si -0.017 5.424 19.247", "Si 1.908 6.785 19.245", "Si -1.942 2.702 21.169", "Si -0.017 4.063 21.172", "Si -0.016 5.424 23.098", "Si 1.909 6.785 23.093", "Si -1.941 2.702 25.017", "Si -0.016 4.064 25.024", "Si -0.016 5.424 26.952", "Si 1.911 6.784 26.940", "Si -1.939 2.699 28.863", "Si -0.016 4.065 28.880", "Si -3.873 5.412 30.814", "Si -1.949 6.777 30.822", "Si -1.957 8.107 32.773", "Si -3.889 4.034 32.742", "Si -3.887 5.393 34.677", "Si -1.949 6.738 34.726", "Si -2.080 7.944 36.746", "Si -4.039 3.983 36.582", "Si -3.848 10.880 30.779", "Si -5.777 6.797 30.752", "Si 1.938 2.745 32.643", "Si -3.837 9.536 32.710", "Si 0.026 0.054 34.607", "Si -5.761 6.829 34.536", "Si 2.049 2.935 36.284", "Si -3.714 9.740 36.615", "Si -0.017 5.426 30.813", "Si 1.913 6.780 30.781", "Si -1.945 2.708 32.690", "Si -0.016 4.061 32.741", "Si -0.009 5.392 34.701", "Si 1.890 6.778 34.590", "Si -2.051 2.660 36.531", "Si -0.061 4.017 36.655", "Ti 1.283 3.524 38.951", "Ti -7.450 5.613 38.976", "Si -0.340 5.495 38.693", "Si -1.035 2.499 38.875", "Ti -1.170 4.171 40.784", "Ti 1.240 3.502 42.593", "Ti -7.474 5.580 42.590", "Ti 1.639 6.272 40.656", "Si 0.246 1.966 40.794", "Si -0.033 5.640 42.552", "Si -1.223 2.342 42.585", "Si -4.755 9.577 40.792", "Ti -1.151 4.175 44.399", "Ti 1.645 6.260 44.406", "Si 0.252 1.948 44.417", "Si -4.762 9.583 44.425", "Ti -2.688 6.306 38.860", "Ti -3.601 2.720 38.799", "Si -3.770 8.521 38.936", "Si -5.036 4.799 38.818", "Ti -5.006 6.885 40.763", "Ti -2.602 6.204 42.540", "Ti -3.651 2.860 42.541", "Ti -2.185 8.980 40.799", "Si -3.597 4.656 40.682", "Si -3.902 8.329 42.608", "Si -5.032 5.088 42.573", "Si -0.919 6.832 40.683", "Ti -5.015 6.884 44.422", "Ti -2.191 8.996 44.403", "Si -3.590 4.670 44.398", "Si -0.912 6.859 44.396", "Si -5.215 6.891 38.025", "Si 1.828 6.035 37.887", "Ti 1.243 3.489 46.245", "Ti -7.487 5.585 46.249", "Si -0.045 5.621 46.237", "Si -1.210 2.359 46.239", "Ti -1.163 4.175 48.072", "Ti 1.244 3.483 49.911", "Ti -7.496 5.581 49.913", "Ti 1.651 6.263 48.072", "Si 0.250 1.952 48.071", "Si -0.045 5.618 49.897", "Si -1.207 2.355 49.897", "Si -4.760 9.579 48.072", "Ti -1.162 4.168 51.736", "Ti 1.244 3.487 53.567", "Ti -7.494 5.583 53.567", "Ti 1.649 6.264 51.736", "Si 0.251 1.951 51.736", "Si -0.045 5.616 53.567", "Si -1.208 2.355 53.567", "Si -4.762 9.579 51.736", "Ti -2.606 6.205 46.234", "Ti -3.646 2.857 46.238", "Si -3.887 8.338 46.244", "Si -5.050 5.076 46.240", "Ti -5.014 6.892 48.073", "Ti -2.607 6.204 49.912", "Ti -3.648 2.858 49.912", "Ti -2.193 8.986 48.073", "Si -3.598 4.673 48.069", "Si -3.894 8.339 49.897", "Si -5.054 5.077 49.898", "Si -0.912 6.856 48.069", "Ti -5.011 6.890 51.736", "Ti -2.606 6.209 53.567", "Ti -3.645 2.861 53.567", "Ti -2.201 8.986 51.736", "Si -3.599 4.673 51.736", "Si -3.894 8.338 53.567", "Si -5.058 5.077 53.567", "Si -0.912 6.857 51.736"], "doped": ["Si -3.870 5.435 7.749", "Si -1.946 6.774 7.749", "Si -1.946 8.147 9.658", "Si -3.870 4.062 9.658", "Si -3.855 5.430 11.578", "Si -1.930 6.790 11.581", "Si -1.918 8.157 13.501", "Si -3.843 4.074 13.502", "Si -3.831 5.440 15.424", "Si -1.906 6.802 15.426", "Si -1.894 8.168 17.348", "Si -3.818 4.085 17.350", "Si 3.829 5.435 7.748", "Si -5.795 6.774 7.748", "Si 1.904 2.703 9.657", "Si -3.870 9.506 9.657", "Si 3.844 5.430 11.576", "Si -5.780 6.790 11.579", "Si 1.931 2.713 13.499", "Si -3.843 9.518 13.501", "Si 3.868 5.441 15.422", "Si -5.755 6.802 15.424", "Si 1.956 2.724 17.345", "Si -3.818 9.529 17.347", "Si -0.021 5.435 7.749", "Si 1.904 6.774 7.748", "Si -1.946 2.703 9.657", "Si -0.021 4.062 9.657", "Si -0.005 5.429 11.577", "Si 1.920 6.790 11.580", "Si -1.918 2.713 13.500", "Si 0.007 4.074 13.502", "Si 0.019 5.441 15.423", "Si 1.944 6.802 15.425", "Si -1.894 2.724 17.346", "Si 0.031 4.085 17.349", "H -3.870 4.567 6.532", "H -1.946 7.642 6.532", "H -3.870 10.011 6.532", "H -5.794 7.641 6.531", "H -0.020 4.567 6.532", "H -1.945 2.198 6.532", "Si -3.807 5.451 19.273", "Si -1.881 6.813 19.275", "Si -1.870 8.179 21.197", "Si -3.794 4.096 21.200", "Si -3.782 5.462 23.123", "Si -1.857 6.824 23.125", "Si -1.845 8.189 25.049", "Si -3.770 4.107 25.052", "Si -3.758 5.472 26.978", "Si -1.833 6.834 26.978", "Si -1.822 8.198 28.904", "Si -3.746 4.116 28.910", "Si 3.893 5.452 19.269", "Si -5.731 6.813 19.270", "Si 1.980 2.736 21.190", "Si -3.794 9.540 21.194", "Si 3.918 5.463 23.114", "Si -5.706 6.824 23.113", "Si 2.006 2.748 25.031", "Si -3.769 9.552 25.038", "Si 3.944 5.476 26.957", "Si -5.681 6.836 26.952", "Si 2.033 2.763 28.865", "Si -3.741 9.565 28.881", "Si 0.043 5.451 19.271", "Si 1.968 6.812 19.271", "Si -1.870 2.735 21.193", "Si 0.055 4.096 21.197", "Si 0.067 5.462 23.120", "Si 1.992 6.823 23.117", "Si -1.846 2.745 25.038", "Si 0.079 4.106 25.046", "Si 0.090 5.472 26.970", "Si 2.016 6.832 26.961", "Si -1.823 2.753 28.881", "Si 0.101 4.115 28.898", "Si -3.734 5.479 30.842", "Si -1.813 6.844 30.837", "Si -1.798 8.209 32.767", "Si -3.726 4.112 32.776", "Si -3.726 5.480 34.705", "Si -1.791 6.825 34.679", "As -1.899 7.936 36.789", "Si -3.225 4.730 36.892", "Si -3.724 10.935 30.798", "Si -5.651 6.849 30.778", "Si 2.065 2.798 32.666", "Si -3.709 9.592 32.729", "Si 0.174 0.077 34.645", "Si -5.629 6.872 34.554", "Si 2.141 2.950 36.324", "Si -3.603 9.725 36.649", "Si 0.109 5.483 30.825", "Si 2.039 6.836 30.798", "Si -1.803 2.755 32.711", "Si 0.117 4.118 32.749", "Si 0.131 5.458 34.699", "Si 2.042 6.830 34.620", "Si -1.971 2.732 36.532", "Si 0.046 4.070 36.636", "Ti 1.251 3.517 39.004", "Ti -7.477 5.595 38.979", "Si -0.342 5.490 38.721", "Si -1.066 2.471 38.857", "Ti -1.194 4.162 40.783", "Ti 1.213 3.490 42.597", "Ti -7.489 5.573 42.592", "Ti 1.614 6.259 40.645", "Si 0.212 1.953 40.799", "Si -0.054 5.636 42.550", "Si -1.246 2.334 42.584", "Si -4.780 9.573 40.809", "Ti -1.165 4.168 44.400", "Ti 1.630 6.255 44.407", "Si 0.234 1.941 44.419", "Si -4.778 9.577 44.427", "Ti -2.705 6.287 38.834", "Ti -3.659 2.705 38.655", "Si -3.828 8.504 38.959", "Si -5.083 4.752 38.803", "Ti -5.041 6.867 40.777", "Ti -2.618 6.198 42.537", "Ti -3.671 2.850 42.548", "Ti -2.216 8.962 40.810", "Si -3.627 4.638 40.674", "Si -3.920 8.316 42.613", "Si -5.048 5.074 42.578", "Si -0.923 6.837 40.668", "Ti -5.032 6.877 44.424", "Ti -2.209 8.986 44.408", "Si -3.602 4.665 44.397", "Si -0.930 6.849 44.395", "Si -5.270 6.874 38.057", "Si 1.800 5.999 37.862", "Ti 1.231 3.484 46.247", "Ti -7.498 5.579 46.249", "Si -0.056 5.616 46.238", "Si -1.222 2.353 46.241", "Ti -1.172 4.171 48.072", "Ti 1.240 3.482 49.912", "Ti -7.498 5.580 49.914", "Ti 1.644 6.259 48.073", "Si 0.242 1.949 48.072", "Si -0.049 5.616 49.897", "Si -1.210 2.354 49.898", "Si -4.768 9.576 48.073", "Ti -1.162 4.168 51.736", "Ti 1.244 3.487 53.567", "Ti -7.494 5.583 53.567", "Ti 1.649 6.264 51.736", "Si 0.251 1.951 51.736", "Si -0.045 5.616 53.567", "Si -1.208 2.355 53.567", "Si -4.762 9.579 51.736", "Ti -2.617 6.201 46.236", "Ti -3.657 2.853 46.233", "Si -3.901 8.333 46.246", "Si -5.062 5.070 46.242", "Ti -5.024 6.887 48.075", "Ti -2.611 6.202 49.911", "Ti -3.651 2.856 49.909", "Ti -2.201 8.982 48.074", "Si -3.607 4.669 48.068", "Si -3.898 8.338 49.898", "Si -5.058 5.075 49.899", "Si -0.919 6.852 48.068", "Ti -5.011 6.890 51.736", "Ti -2.606 6.209 53.567", "Ti -3.645 2.861 53.567", "Ti -2.201 8.986 51.736", "Si -3.598 4.673 51.736", "Si -3.894 8.338 53.567", "Si -5.058 5.077 53.567", "Si -0.912 6.857 51.736"]}, "notes_on_the_results": {"warnings": ["On some of the other sites r²SCAN's Fermi level reaches a band edge, which limits their shifts.", "In r²SCAN the fit leaves TiSi under a mean pressure of 5.2 GPa, which can move a misfitting dopant's energy there by tenths of an eV from a relaxed film's."]}, "run_times": ["r²SCAN relaxation in our DFT code, 27 runs (176 atoms): 298 to 1,211 s each on 16 vCPUs (AMD EPYC, Intel Xeon).", "search of the dopant's sites with the learned potential PET-MAD (176 atoms): 937 s on 16 vCPUs (AMD EPYC).", "r²SCAN single point in our DFT code, 23 runs (176 atoms): 165 to 1,144 s each on 16 vCPUs (AMD EPYC).", "HSE06 single point in our DFT code, 10 runs (176 atoms): 324 to 799 s each on 32 vCPUs (AMD EPYC, Intel Xeon).", "r²SCAN relaxation in our DFT code, 5 runs (352 atoms): 322 to 490 s each on 32 vCPUs (AMD EPYC).", "r²SCAN single point in our DFT code, 5 runs (352 atoms): 238 to 693 s each on 32 vCPUs (AMD EPYC).", "r²SCAN band edges of a bulk crystal in our DFT code, 2 runs (2 atoms): 5 s each on 16 vCPUs (AMD EPYC).", "HSE06 band edges of a bulk crystal in our DFT code (2 atoms): 7 s on 16 vCPUs (AMD EPYC)."]}